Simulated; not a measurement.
{"formula": "Rb3Cd2Cl7", "space_group": "I4/mmm", "property": "band gap", "method": {"name": "HSE06, without phonons or spin–orbit coupling, but for the values that name the coupling", "program": "dft", "known_error": "In our tests on 31 oxides and halides of Zn, Cd, Ga, In, Ge, Sn or Sb, HSE06's gap was nearly always narrower than the measured one, by 0.55 eV on average."}, "notes": ["Coordinates of k are in the reciprocal axes of the conventional cell."], "values": {"band_gap_eV": 3.92, "gap_type": "indirect", "valence_top_at": "zone-boundary point k = (0.5, 0, 0.5)", "conduction_bottom_at": "Γ", "least_direct_gap_eV": 4.52, "least_direct_gap_at": "Γ", "band_gap_with_spin_orbit_eV": 3.92}, "structure": {"cell": {"a": 5.178, "c": 26.273}, "sites": [["Rb", "2a", 0, 0, 0], ["Rb", "4e", 0, 0, 0.18], ["Cd", "4e", 0, 0, 0.3999], ["Cl", "2b", 0, 0, 0.5], ["Cl", "4e", 0, 0, 0.3024], ["Cl", "8g", 0, 0.5, 0.095]], "relaxed_in": "r²SCAN+rVV10", "starting_structure": "a calculated one from the Materials Cloud three-dimensional crystals database, as copied in the data set Massive Atomic Diversity"}, "ground_state": {"method": "r²SCAN+rVV10", "program": "dft", "energy_above_hull_meV_per_atom": 15, "band_gap_eV": 3.22, "magnetic_order": "none"}, "notes_on_the_results": {"notes": ["Spin–orbit coupling doesn't change the gap in r²SCAN on this structure, and so is taken not to change HSE06's."]}, "run_times": {"this_property": ["HSE06 single point with band energies (12 atoms, 25 k-points, bands at 4 k-points): 21 s on 16 vCPUs (AMD EPYC).", "r²SCAN single point, 2 runs (12 atoms): 7 s (25 k-points) and 13 s (100 k-points) on 4 vCPUs (AMD EPYC).", "r²SCAN single point with band energies, 2 runs (12 atoms, 25 k-points): 12 s (bands at 16 k-points) and 18 s (bands at 32 k-points) on 4 vCPUs (AMD EPYC).", "r²SCAN+SOC single point with band energies (12 atoms, 25 k-points, with a search for the band edges over many further k-points): 34 s on 16 vCPUs (AMD EPYC).", "Together these used 18 vCPU-minutes.", "Of these, the runs added for a study of the band edges with spin–orbit coupling (methods run: r²SCAN, r²SCAN+SOC) used 12 vCPU-minutes.", "A calculation may also rest on runs that weren't added for it."]}}